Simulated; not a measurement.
{"formula": "LaS", "space_group": "Fm-3m", "property": "Raman spectrum", "method": {"name": "harmonic modes at Γ, from force constants by displacements in r²SCAN+rVV10", "program": "The DFT code, with our own scripts for the modes and their symmetries", "known_error": "In our tests on 8 metals, half of 23 measured Raman lines were met within 2.1%, but three were 13 to 15% off."}, "notes": ["The k-points can move a metal's low modes far: in our tests a denser mesh raised one by half in one metal, and made a large imaginary one real in another."], "structure": {"cell": {"a": 5.866}, "sites": [["La", "4a", 0, 0, 0], ["S", "4b", 0.5, 0.5, 0.5]], "relaxed_in": "r²SCAN+rVV10", "starting_structure": "a measured one from the Crystallography Open Database"}, "values": {"lines_allowed_by_symmetry": 0, "strongest_line_cm-1": null, "strongest_line_percent_of_area": null, "strongest_line_efficiency_1e-9_per_cm_per_sr": 0, "total_efficiency_1e-9_per_cm_per_sr": 0, "lines": [], "optical_modes_by_where_symmetry_allows_them": {"infrared": "T1u"}}, "ground_state": {"method": "r²SCAN+rVV10", "program": "dft", "energy_above_hull_meV_per_atom": 0, "magnetic_order": "none"}, "notes_on_the_results": {"notes": ["There is no first-order Raman line. Weaker scattering by pairs of phonons isn't calculated.", "A separate calculation of its harmonic spectrum, by frozen waves, found no imaginary mode at its own wavevectors."]}, "run_times": {"this_property": ["r²SCAN+rVV10 finite-difference Γ-point phonons with their ground state (2 atoms, 16×16×16 k-mesh): 11 s on 16 vCPUs (AMD EPYC)."]}}